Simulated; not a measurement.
{"step": "WO(C2H5)F3* → WOF3* + C2H5*", "face": "W(110)", "about": "Part of a network of reactions for the thermal atomic layer deposition of W on itself. The slab was cut from the crystal at rev-vdW-DF2's lattice (a = 3.172 Å), and is 6.7 Å thick, with its lowest 50% of atoms held. In rev-vdW-DF2's tests of this slab with Cl, CO and an adatom, a finer k-mesh than the energies' moved an energy of adsorption by up to 0.04 eV (2.1%), a wider cell (where the site was the same) by 0.010 eV (0.5%), and more held layers by 0.02 eV (0.8%), where the percentages are of those energies' mean size.", "method": "Plane-wave PAW DFT in our DFT code. rev-vdW-DF2 made the structures and vibrations, from starts that learned potentials proposed, and r²SCAN+rVV10, optB88-vdW and RPBE are single points on those structures. optB88-vdW is close kin to rev-vdW-DF2, so their agreement shows little, and RPBE has no dispersion, so it binds large fragments too weakly. A star marks what is adsorbed. Each fragment is alone in its cell on a clean face, where a film that grows is crowded and rough. Energies are electronic, with no zero-point energy unless they say so. The slab is W64, with its lowest 32 atoms held, in a cell of 1.14 nm² by 25 Å, with a dipole correction. Its k-mesh is 3×3 for structures and 3×3 for energies, which are extrapolated from a Gaussian smearing of 0.2 eV. Each energy had a search for lower electronic states. rev-vdW-DF2's also tested for a magnet, and the other methods have spin only where it found one. Wavenumbers are with the slab held still, so by the reduced mass the stretch of a bond to one of its atoms is too low, by up to about half where that atom is much the lighter. Reactants and products are each at their lowest found, and apart, from runs that aren't among those timed here. Atoms count as bonded within 1.22 times the sum of their covalent radii plus 0.1 Å, and hollows of different stacking aren't told apart.", "search": "The learned potential PET-MAD began 18 scans and 40 guesses with the bonds half made, and refined the lowest, which it also tried at 24 other places. Another learned potential climbed from 32 copies of the lowest tops. DFT tried 2 of the lowest paths, and a lower one may exist. Moves between sites and conformers are taken to be faster than the step. One calculator jumped between all these structures, which is the likely cause of any warning on its trajectory's energy.", "known_errors": ["Against 15 barriers of small molecules on Ru, Rh, Ir and NiAl, derived from measurements (three are those of functionals that match molecular beams, one of them RPBE), the mean absolute error was 0.41 eV (46% of the mean size) in rev-vdW-DF2, 0.50 (55%) in r²SCAN+rVV10, 0.35 (39%) in optB88-vdW and 0.16 (18%) in RPBE. On average rev-vdW-DF2 put the 7 from the gas 0.56 eV (77%) too low, the 5 splittings on the surface 0.29 eV (31%) too low and the 3 recombinations 0.28 eV (22%) too high. In rev-vdW-DF2, 29 differences between them of over 0.2 eV (0.87 on average) were 58% off, and 86% had the right sign. So rev-vdW-DF2 missed our pass mark (0.2 eV and 25%, with differences under 50% off and 85% right in sign). RPBE met it. Trends between faces are barely tested. No measured case had a halogen, a precursor or a large ligand, or was on Mo or a silicide.", "In all 26 whole reactions that were checked against tabulated enthalpies (of metal halides, carbonyls and RuO₄), all four methods put the way from the gaseous precursor to the film too far uphill, by a mean 1.6 to 1.9 eV a molecule (47% to 57% of the mean size). Their spread doesn't show this error, and how it's shared among the steps is unknown.", "A random 162 steps were searched again on PET-MAD alone, about three times as hard and from another seed. In rev-vdW-DF2 its top was over 0.1 eV lower (about 14% of a typical barrier) in 24, and that much higher in 11. Only 10 of the lower ones were converged saddles that lead to the products, and those were at most 0.5 eV lower.", "As a test of the program alone, VASP made r²SCAN+rVV10 single points on the same structures for 1099 steps of smaller fragments without spin. Its barriers differed from our DFT code's by a mean 0.004 eV (0.6% of their mean size), and by at most 0.03."], "outcome": "The top is a saddle that was converged on DFT's forces, with a negative curvature along its mode. DFT relaxations from its two sides gave the structures before and after it. Those could stop at 0.05 eV/Å, so either may be a shelf and no true minimum.", "top_above_the_reactants_eV": {"rev-vdW-DF2": 0.63, "r²SCAN+rVV10": 0.68, "optB88-vdW": 0.62, "RPBE": 0.66, "range": "0.06 eV, 9% of their mean size (0.06 eV without RPBE)"}, "reaction_energy_eV": {"rev-vdW-DF2": -0.98, "r²SCAN+rVV10": -1.04, "optB88-vdW": -0.9, "RPBE": -1.14, "range": "0.24 eV, 24% of their mean size (0.14 eV without RPBE)", "signs": "agree"}, "rates": {"about": "By transition-state theory, at kT/h over the highest in free energy of the top and the two sides, with no tunnelling, diffusion or count of equivalent paths. Where two fragments meet, a constant is per site, and is to be multiplied by both coverages. The adsorbate's atoms vibrate harmonically on a rigid slab, with imaginary modes and those under 50 cm⁻¹ raised to that, which understates the entropy of what is loosely bound.", "°C": [200, 300, 400], "forward": {"rev-vdW-DF2_zero_point_change_to_the_top_eV": -0.05, "rev-vdW-DF2_prefactor_over_the_top_at_300_°C_per_s": "1.9e+13", "log10_rate_constant_per_s": {"rev-vdW-DF2": [7.1, 8.2, 9.0], "r²SCAN+rVV10": [6.5, 7.7, 8.6], "optB88-vdW": [7.1, 8.2, 9.0], "RPBE": [6.7, 7.9, 8.7], "range": [0.6, 0.5, 0.4], "range_without_RPBE": [0.6, 0.5, 0.4]}}, "backward": {"rev-vdW-DF2_zero_point_change_to_the_top_eV": -0.01, "rev-vdW-DF2_prefactor_over_the_top_at_300_°C_per_s": "2.1e+13", "log10_rate_constant_per_s": {"rev-vdW-DF2": [-3.8, -0.7, 1.4], "r²SCAN+rVV10": [-4.9, -1.7, 0.6], "optB88-vdW": [-2.8, 0.0, 2.1], "RPBE": [-5.8, -2.4, 0.0], "range": [3.0, 2.4, 2.1], "range_without_RPBE": [2.1, 1.7, 1.5]}}}, "in_rev-vdW-DF2": {"apart": {"WO(C2H5)F3*": "W to 4 W; C to 1 W; H to 1 W; F to 1 W (×2); O to 3 W", "WOF3*": "W to 4 W; F to 1 W (×2); O to 1 W", "C2H5*": "C to 3 W; H to 1 W (×3); C to 1 W"}, "along_the_path": {"before": {"eV_against_the_top_on_the_structures_mesh": -0.4, "parting_W1–C2_Å": 2.18, "bonded": "W to 4 W; F to 1 W (×2); O to 3 W"}, "top": {"eV_against_the_top_on_the_structures_mesh": 0.0, "parting_W1–C2_Å": 2.7, "bonded": "W to 4 W; C to 1 W; F to 1 W (×2); O to 3 W"}, "after": {"eV_against_the_top_on_the_structures_mesh": -0.53, "parting_W1–C2_Å": 3.49, "bonded": "W to 4 W; C to 2 W; H to 1 W; F to 1 W (×2); O to 3 W"}}, "at_the_top": {"bonds_to_the_slab_Å": {"W1–W(s)": [2.57, 2.74, 2.78, 3.11], "C2–W(s)": [2.33], "F9–W(s)": [2.15], "F10–W(s)": [2.24], "O12–W(s)": [2.1, 2.12, 2.34]}, "own_bonds_Å": {"C2–C5": 1.53, "W1–F9": 2.08, "W1–F10": 2.01, "W1–F11": 1.93, "W1–O12": 2.03}, "bader_charge_e": -1.79, "bader_charges_e": {"W1": 1.68, "C2": -0.35, "C5": 0.02, "F9": -0.68, "F10": -0.68, "F11": -0.64, "O12": -1.12}, "work_function_eV": {"clean": 5.02, "with_it": 5.12}, "d_band_centre_of_the_bonded_atoms_when_clean_eV": 0.0, "largest_move_of_a_slab_atom_Å": 0.16, "wavenumbers_cm-1": "156i 46 75 94 116 137 143 148 171 213 225 244 263 277 299 348 405 457 465 491 516 578 844 923 979 1134 1155 1328 1361 1381 1438 2636 2773 2792 2935 3037", "structure_Å": "W1 0.00 0.00 2.04; C2 1.83 -1.96 2.38; H3 1.75 -3.07 2.39; H4 1.07 -1.73 3.17; C5 3.18 -1.50 2.92; H6 3.45 -2.03 3.85; H7 3.21 -0.42 3.12; H8 4.03 -1.76 2.23; F9 -1.81 1.00 2.27; F10 -1.30 -1.51 2.28; F11 0.41 0.57 3.83; O12 1.83 0.59 1.40; W(s) 1.46 -1.36 0.16; W(s) 0.55 1.37 -0.07; W(s) -1.31 -1.43 0.05; W(s) -2.16 1.22 0.16; W(s) 3.32 1.22 0.04"}}, "run_times": ["a search for a fragment's poses with the learned potential PET-MAD (76 atoms): 766 s on 16 vCPUs (Intel Xeon).", "a search for a step's saddles with the learned potential PET-MAD (76 atoms): 916 s on 16 vCPUs (AMD EPYC).", "rev-vdW-DF2 search for a saddle and its ends in our DFT code, with the learned potential PET-MAD choosing the steps (76 atoms): 1,608 s on 16 vCPUs (Intel Xeon).", "rev-vdW-DF2 relaxation of a slab in our DFT code (64 atoms): 78 s on 16 vCPUs (Intel Xeon).", "rev-vdW-DF2 single point on a slab in our DFT code, with a search for lower electronic states, 3 runs (64 to 76 atoms): 122 to 960 s each on 16 vCPUs (AMD EPYC, Intel Xeon).", "r²SCAN+rVV10 single point on a slab in our DFT code, with a search for lower electronic states, 2 runs (64 to 76 atoms): 151 to 376 s each on 16 vCPUs (AMD EPYC, Intel Xeon).", "optB88-vdW single point on a slab in our DFT code, with a search for lower electronic states, 2 runs (64 to 76 atoms): 45 to 98 s each on 16 vCPUs (AMD EPYC, Intel Xeon).", "RPBE single point on a slab in our DFT code, with a search for lower electronic states, 2 runs (64 to 76 atoms): 29 to 115 s each on 16 vCPUs (AMD EPYC, Intel Xeon).", "searches for saddles and their ends with a learned potential, and not DFT (76 atoms): 24 s on one shared H100.", "rev-vdW-DF2 force constants of an adsorbate by finite differences in our DFT code, 2 runs (76 atoms): 1,094 to 1,345 s each on 16 vCPUs (AMD EPYC, Intel Xeon)."]}